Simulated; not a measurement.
{"formula": "Sr3In2", "space_group": "C2/c", "property": "relaxed structure and formation energy", "method": {"name": "r²SCAN", "program": "dft", "known_error": "On alloys and other crystals with few anions or none in our tests, it missed measured formation enthalpies by 0.05 eV per atom and volumes by 1.5% on average. Its competing phases and elements may have used any of our builds. Put on one zero, their energies agreed within 0.13 meV per atom in nine of ten, but about one magnetic run in fifty ended in another state."}, "notes": ["A learned potential took the relaxation's first steps, and DFT finished it. No distortion of lower symmetry was looked for, except any that an order of spins or orbitals brings, so the crystal may be unstable against one.", "The hull is built from a list of measured and predicted phases of these elements, in the same method. Most of those were relaxed by a learned potential and then loosely by DFT, which in a few left the potential's cell as it was.", "The states at the Fermi level are averaged over about 0.1 eV.", "A label such as Sr1 counts that element's sites, in the structure's order.", "The formation energy is relative to fcc Sr (ferromagnetic in r²SCAN, unlike the real metal; the moments lower that metal by about 8 meV per Sr atom) and tetragonal In.", "Our list of phases has no other structure of this formula, so none was compared."], "structure": {"cell": {"a": 9.345, "b": 9.085, "c": 9.253, "beta": 109.53}, "sites": [["Sr", "4e", 0, 0.1768, 0.25], ["Sr", "8f", 0.2037, 0.4563, 0.9712], ["In", "8f", 0.0975, 0.2107, 0.6554]], "relaxed_in": "r²SCAN", "before_relaxation": {"source": "a guess, made by putting other elements into another crystal's structure, and relaxing or resizing it with learned potentials", "space_group": "C2/c", "cell": {"a": 9.341, "b": 9.022, "c": 9.201, "beta": 108.31}, "sites": [["Sr", "4e", 0, 0.1829, 0.25], ["Sr", "8f", 0.2078, 0.4569, 0.9773], ["In", "8f", 0.097, 0.2155, 0.6546]]}}, "values": {"formation_energy_eV_per_atom": -0.484, "energy_above_hull_meV_per_atom": 0, "cohesive_energy_eV_per_atom": 2.52, "band_gap_eV": 0.0, "states_at_fermi_level_per_eV_per_atom": 0.67, "unenhanced_sommerfeld_coefficient_mJ_per_K2_per_mol_of_atoms": 1.58, "density_g_per_cm3": 4.42, "volume_Å3_per_atom": 37.02, "magnetic_order": "none", "dimensions_of_bonding": 3, "is_polar": false, "nearest_neighbours_Å": {"In–In": 2.92, "Sr–In": 3.41}, "neighbours": {"Sr1": "6 In (2 at 3.57, 2 at 3.71 and 2 at 3.81 Å) and 6 Sr (2 at 3.68, 2 at 4.04 and 2 at 4.14 Å)", "Sr2": "6 In at 3.41 to 3.81 Å and 5 Sr at 3.68 to 4.14 Å", "In": "1 In at 2.92 Å and 9 Sr at 3.41 to 3.81 Å"}, "lowest_mixture_of_other_formulas": [{"formula": "SrIn", "space_group": "Fdd2", "share_of_atoms": 0.541, "formation_energy_eV_per_atom": -0.564, "structure_is_from": "the Materials Project"}, {"formula": "Sr28In11", "space_group": "Imm2", "share_of_atoms": 0.459, "formation_energy_eV_per_atom": -0.388, "structure_is_from": "the Materials Project"}], "energy_above_that_mixture_meV_per_atom": -1}, "notes_on_the_results": {"notes": ["The relaxed crystal is itself among the listed phases, one built by analogy with a form of Eu₃Ga₂.", "No moments survive from a start with parallel spins. The first, coarse run had moments, which died in the relaxation."]}, "run_times": {"relaxation_and_ground_state": ["The learned potential PET-MAD, first guess at the structure, which DFT may not use (10 atoms): 12 s on 4 vCPUs (AMD EPYC).", "r²SCAN single point, 2 runs (10 atoms): 12 s (96 k-points, light settings) and 34 s (30 k-points, spin-polarised) on 4 vCPUs (AMD EPYC).", "r²SCAN single point (10 atoms, 96 k-points, spin-polarised, light settings): 10 s on 16 vCPUs (AMD EPYC).", "r²SCAN relaxation, 2 runs (10 atoms): 13 s (300 k-points, 2 steps) and 56 s (128 k-points, spin-polarised, 6 steps) on 16 vCPUs (AMD EPYC).", "r²SCAN single point with band energies (10 atoms, 147 k-points, bands at 172 k-points): 15 s on 16 vCPUs (AMD EPYC).", "Together these used 29 vCPU-minutes."]}}